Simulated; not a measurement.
{"material": "amorphous SiO₂/largely crystalline HfO₂ with an oxide layer of Th, at 10.9×10¹⁴ cations/cm²", "family": "thinner and thicker dipole layers between amorphous silica and largely crystalline hafnia", "design": {"dopant": "Th", "codopant": null, "share": 50, "cations": 12}, "added_cations_1e14_per_cm2": {"Th": 10.88}, "method": "Learned potentials made this structure. NEP89 quenched the two films, and PET-MAD relaxed them, and then, with every mass set to 25 u, melted the middle of the stack at 5000 K, held it at 3200 K for 4.5 ps, cooled it to 1400 K in 9 ps and then to 100 K, and relaxed it. r²SCAN at 500 eV (PAW, Γ point, dipole correction) then relaxed it for up to 12 steps, towards 0.12 eV/Å. Atoms tagged 0 stayed where the potentials put them, and those tagged 2 moved as one body. The undoped stacks' and crystalline oxides' values were calculated beforehand in the DFT code, with the same PAW files. A threshold shift is the vacuum step of a blank, which is the same stack with a layer of HfO₂, less this stack's. The blank's layer has as many cations as this one. What HSE06 adds to the blank is taken from a blank with eight. No cell was tested for whether bonds still join the silica to the hafnia.", "check_against_measurements": "At this dose the method failed its check. With La, Al and Y, mean shifts from the blank were 0.37 V off, where predicting no shift gives 0.29, though the three came out in the measured order. From the stack with no layer, which wasn't the check's zero, they were 0.20 V off. The measured values were interpolated or scaled from other doses, and the other elements and quantities are unchecked at this one. No measured shift was compared for Th.", "limits": "There is no silicon channel, gate metal or fixed charge, and the layer was put at the interface by hand. The potentials have no explicit long-range electrostatics. PET-MAD's energies favour large dipoles more than r²SCAN's do, so it probably exaggerates differences between layers. The slab's free faces can set its gap. The melt's height is fixed by an assumed volume for each oxide, which the added thickness mostly repeats.", "note": "This is one small glass. Its step scatters from glass to glass by 0.6 to 1.2 V, depending on the layer, so only the mean of many is a prediction. A state's shares are as the DFT code divides it among the atoms, and another division would give other shares.", "zero_of_the_shifts": "The blank only adds HfO₂ to HfO₂, which should shift nothing, yet its vacuum step lies 0.41 ± 0.05 V from that of the stack with no layer, for an unknown cause. So the zero of these shifts is unsure by about that much, and those from the blank were mostly more negative than the measured ones.", "threshold_shift_of_all_cells_V": {"mean": -0.515, "standard_error": 0.069, "cells": 127, "mean_from_the_stack_with_no_layer": -0.105}, "r2SCAN": {"vacuum_step_hafnia_less_silica_eV": -0.997, "slab_gap_eV": 4.233, "highest_filled_state_shares": {"O": 0.93, "Si": 0.0, "Hf": 0.03, "Th": 0.05}, "lowest_empty_state_shares": {"O": 0.39, "Si": 0.0, "Hf": 0.35, "Th": 0.25}, "threshold_shift_V": -0.919, "largest_force_left_eV_per_angstrom": 0.115, "dopants": {"Th": {"effective_coordination_number": 6.01, "oxygen_bond_angstrom": 2.356, "share_of_its_oxygens_on_Si": 0.43, "share_of_its_oxygens_on_Hf": 0.45}}, "Si_O_Si_bridges": 39, "oxygens_on_one_Si": 18, "O_O_bonds": 0}, "structure_from_the_learned_potentials": {"cell_angstrom": [10.5, 10.5, 31.0], "elements": "O Si Si Si O O O Si O O O Si Si O Si O Si Si Si O Si O O Si O O O Si Si O O O O O Si O O Si O O Si O O O O Si O O Si O O O O Si O Si O O O Si Si O O Si O O O O O O O O O O O O O O O Hf O O O Hf O O O Hf O O Hf O Hf O O O O Hf O O O Hf O O Hf O O Hf Hf Hf O O O Hf O Hf O O O O O Hf Hf Hf Hf O O O Hf Hf O O Hf O O O Hf Hf Hf O Hf O O O O O Th O O O O O Th O Th Th O O Th O O O O Th O Th O O Th O O O Th O O Th Th Th O O", "tags": "001111000001101110010001101001100011101001111100110101001111100011011110122121111112121212212111211222211221211221212212121221111222122211212221111111111111111111111111111111111111", "positions_angstrom": [[3.377, 3.662, 5.71], [4.443, 4.417, 6.694], [7.228, 6.594, 8.87], [5.087, 4.804, 17.197], [2.215, 6.101, 18.267], [2.145, 5.707, 13.765], [4.053, 10.207, 8.159], [3.452, 9.07, 7.156], [10.32, 10.194, 5.524], [0.429, 7.787, 6.807], [9.6, 4.135, 7.022], [5.665, 6.25, 14.603], [4.945, 0.27, 9.337], [0.727, 4.237, 5.066], [3.169, 2.344, 16.707], [6.84, 8.813, 12.42], [9.599, 7.759, 10.484], [1.226, 7.245, 8.155], [0.24, 4.218, 8.14], [4.696, 5.567, 15.758], [5.361, 7.169, 6.638], [0.87, 9.965, 7.979], [9.397, 2.346, 5.033], [5.924, 10.06, 11.961], [0.881, 1.293, 9.765], [4.699, 8.564, 6.252], [7.509, 2.76, 9.884], [9.644, 3.925, 5.435], [10.428, 0.563, 8.654], [3.145, 8.233, 13.432], [9.002, 0.427, 9.466], [4.219, 6.012, 6.571], [7.773, 5.666, 7.666], [6.551, 6.678, 5.646], [1.543, 2.076, 11.023], [4.219, 1.668, 9.623], [10.355, 3.945, 9.655], [0.819, 9.331, 6.478], [0.672, 2.993, 12.09], [2.749, 7.837, 7.994], [1.814, 3.294, 5.913], [8.306, 7.668, 9.463], [7.037, 5.341, 14.426], [3.846, 9.35, 19.995], [6.446, 4.022, 16.94], [3.217, 6.665, 12.957], [6.019, 4.172, 6.301], [0.948, 5.666, 8.252], [7.593, 1.118, 9.928], [4.954, 9.83, 10.656], [9.992, 1.498, 7.4], [2.543, 3.329, 10.424], [1.41, 1.772, 5.502], [4.016, 3.244, 9.665], [2.364, 9.515, 6.028], [7.235, 5.285, 6.156], [2.69, 6.518, 11.437], [2.18, 0.958, 11.978], [0.506, 7.747, 9.563], [6.764, 4.015, 10.641], [7.635, 3.932, 13.705], [4.112, 3.984, 8.219], [5.928, 7.349, 8.166], [10.37, 1.303, 5.819], [6.939, 5.502, 10.03], [9.23, 4.084, 14.084], [1.483, 3.366, 7.511], [10.002, 0.48, 13.503], [6.476, 0.547, 8.884], [7.321, 4.015, 12.148], [5.148, 3.821, 10.653], [8.346, 4.826, 5.04], [8.716, 3.578, 18.037], [3.44, 5.39, 24.15], [10.439, 0.138, 24.147], [8.665, 1.488, 22.23], [6.939, 7.917, 23.959], [6.752, 4.223, 20.153], [1.576, 4.045, 21.826], [3.462, 8.158, 21.852], [5.178, 4.0, 22.082], [1.637, 1.528, 22.214], [9.912, 9.572, 20.768], [10.44, 3.916, 25.535], [0.075, 6.718, 20.278], [8.688, 2.622, 25.907], [10.213, 1.884, 20.141], [1.689, 1.252, 24.429], [1.76, 6.74, 22.27], [5.189, 7.874, 25.915], [3.44, 3.914, 25.532], [3.49, 4.271, 20.224], [5.191, 1.251, 24.429], [5.157, 9.296, 22.192], [5.176, 6.725, 22.273], [7.122, 9.552, 20.563], [3.438, 2.663, 23.946], [10.462, 2.507, 18.049], [5.237, 1.498, 22.326], [1.693, 5.062, 25.966], [3.439, 0.136, 24.143], [8.69, 6.508, 24.446], [1.689, 2.622, 25.9], [2.437, 2.831, 15.326], [10.435, 2.848, 21.898], [8.69, 10.318, 25.963], [10.44, 5.392, 24.154], [6.837, 8.016, 21.842], [10.439, 9.171, 25.542], [3.404, 2.898, 21.778], [5.028, 5.929, 18.347], [5.19, 2.62, 25.901], [10.432, 2.667, 23.948], [3.393, 7.846, 18.398], [5.19, 5.061, 25.965], [0.075, 7.98, 21.828], [10.431, 7.918, 23.96], [8.687, 7.875, 25.921], [8.853, 8.864, 16.039], [6.938, 2.665, 23.947], [1.988, 1.889, 17.762], [8.689, 1.255, 24.432], [6.965, 2.909, 21.787], [5.192, 6.503, 24.443], [6.941, 3.914, 25.534], [10.232, 0.391, 18.352], [6.639, 10.28, 15.615], [6.766, 6.827, 20.254], [8.642, 0.414, 19.982], [3.44, 9.17, 25.538], [6.942, 5.39, 24.151], [1.691, 10.317, 25.96], [1.76, 5.441, 20.253], [5.188, 10.317, 25.961], [1.687, 7.875, 25.913], [8.691, 5.063, 25.967], [5.288, 0.236, 20.759], [5.168, 5.43, 20.56], [6.94, 9.169, 25.541], [8.793, 4.068, 21.753], [1.69, 6.504, 24.443], [6.94, 0.137, 24.147], [3.437, 7.915, 23.958], [8.683, 7.128, 22.229], [0.356, 3.94, 16.428], [1.775, 9.244, 21.76], [7.077, 1.786, 16.59], [4.384, 1.291, 16.456], [2.732, 7.822, 16.302], [0.131, 6.611, 16.242], [1.729, 8.965, 18.463], [1.916, 10.308, 14.942], [1.352, 9.544, 12.741], [6.118, 7.694, 15.157], [8.487, 9.313, 13.792], [0.62, 8.919, 16.412], [3.471, 6.866, 20.292], [8.21, 6.577, 17.833], [4.302, 9.689, 15.192], [3.798, 3.78, 17.286], [5.031, 10.498, 13.23], [6.844, 1.572, 20.262], [7.103, 2.65, 14.496], [8.906, 5.148, 16.316], [9.651, 6.409, 11.385], [2.087, 5.487, 16.108], [4.858, 8.901, 17.423], [7.079, 0.671, 11.428], [7.066, 8.608, 17.354], [0.376, 4.23, 19.358], [9.76, 8.988, 11.525], [7.6, 0.15, 18.175], [8.672, 5.392, 19.863], [9.447, 1.783, 16.181], [3.618, 1.457, 20.341], [0.348, 2.307, 14.486], [1.635, 0.198, 20.0], [0.892, 5.161, 11.288], [0.045, 8.415, 14.11], [4.768, 6.213, 13.262]]}, "structure_after_r2SCAN": {"cell_angstrom": [10.5, 10.5, 31.0], "elements": "O Si Si Si O O O Si O O O Si Si O Si O Si Si Si O Si O O Si O O O Si Si O O O O O Si O O Si O O Si O O O O Si O O Si O O O O Si O Si O O O Si Si O O Si O O O O O O O O O O O O O O O Hf O O O Hf O O O Hf O O Hf O Hf O O O O Hf O O O Hf O O Hf O O Hf Hf Hf O O O Hf O Hf O O O O O Hf Hf Hf Hf O O O Hf Hf O O Hf O O O Hf Hf Hf O Hf O O O O O Th O O O O O Th O Th Th O O Th O O O O Th O Th O O Th O O O Th O O Th Th Th O O", "tags": "001111000001101110010001101001100011101001111100110101001111100011011110122121111112121212212111211222211221211221212212121221111222122211212221111111111111111111111111111111111111", "positions_angstrom": [[3.377, 3.662, 5.71], [4.443, 4.417, 6.694], [7.232, 6.612, 8.846], [5.582, 4.476, 16.798], [2.655, 5.785, 17.959], [2.464, 5.413, 13.514], [4.053, 10.207, 8.159], [3.452, 9.07, 7.156], [10.32, 10.194, 5.524], [0.429, 7.787, 6.807], [9.6, 4.135, 7.022], [6.006, 5.963, 14.196], [5.04, 0.245, 9.249], [0.727, 4.237, 5.066], [3.631, 2.029, 16.404], [6.897, 8.858, 12.244], [9.621, 7.717, 10.395], [1.226, 7.245, 8.155], [0.24, 4.218, 8.14], [5.123, 5.178, 15.349], [5.361, 7.169, 6.638], [0.87, 9.965, 7.979], [9.397, 2.346, 5.033], [6.004, 10.125, 11.82], [0.961, 1.234, 9.711], [4.699, 8.564, 6.252], [7.451, 2.763, 9.509], [9.644, 3.925, 5.435], [10.428, 0.563, 8.654], [3.436, 7.977, 13.117], [9.031, 0.433, 9.464], [4.219, 6.012, 6.571], [7.773, 5.666, 7.666], [6.551, 6.678, 5.646], [1.722, 1.914, 10.948], [4.406, 1.678, 9.554], [10.377, 3.919, 9.662], [0.819, 9.331, 6.478], [0.796, 2.726, 12.026], [2.749, 7.837, 7.994], [1.814, 3.294, 5.913], [8.336, 7.683, 9.38], [7.411, 5.12, 14.013], [4.313, 9.127, 19.561], [6.961, 3.717, 16.57], [3.456, 6.409, 12.642], [6.019, 4.172, 6.301], [0.948, 5.666, 8.252], [7.591, 1.14, 9.737], [5.016, 9.797, 10.552], [9.992, 1.498, 7.4], [2.642, 3.221, 10.418], [1.41, 1.772, 5.502], [4.109, 3.232, 9.657], [2.364, 9.515, 6.028], [7.235, 5.285, 6.156], [2.681, 6.305, 11.217], [2.335, 0.767, 11.884], [0.539, 7.793, 9.538], [6.855, 3.977, 10.444], [8.099, 3.749, 13.325], [4.112, 3.984, 8.219], [5.928, 7.349, 8.166], [10.37, 1.303, 5.819], [6.966, 5.528, 10.005], [9.7, 4.023, 13.618], [1.483, 3.366, 7.511], [10.237, 0.098, 13.488], [6.552, 0.428, 8.701], [7.707, 3.807, 11.791], [5.244, 3.819, 10.639], [8.346, 4.826, 5.04], [9.326, 3.567, 17.841], [3.962, 5.165, 23.665], [10.961, -0.086, 23.662], [9.14, 1.236, 21.737], [7.461, 7.692, 23.475], [7.29, 4.041, 19.75], [2.215, 3.857, 21.599], [3.983, 7.965, 21.394], [5.7, 3.781, 21.64], [2.157, 1.311, 21.698], [10.37, 9.319, 20.313], [10.962, 3.691, 25.051], [0.632, 6.541, 19.821], [9.21, 2.397, 25.422], [10.735, 1.561, 19.73], [2.211, 1.028, 23.944], [2.282, 6.522, 21.81], [5.711, 7.65, 25.43], [3.962, 3.69, 25.047], [3.995, 4.047, 19.8], [5.713, 1.027, 23.945], [5.683, 9.093, 21.722], [5.711, 6.508, 21.806], [7.594, 9.293, 20.026], [3.96, 2.438, 23.461], [10.88, 2.258, 17.706], [5.755, 1.269, 21.848], [2.215, 4.837, 25.481], [3.961, -0.088, 23.659], [9.211, 6.283, 23.962], [2.211, 2.397, 25.415], [2.925, 2.492, 15.011], [11.021, 2.718, 21.366], [9.212, 10.094, 25.478], [10.962, 5.167, 23.669], [7.324, 7.807, 21.366], [10.96, 8.947, 25.057], [3.954, 2.665, 21.33], [5.525, 5.654, 17.89], [5.712, 2.396, 25.417], [10.954, 2.442, 23.464], [3.782, 7.584, 18.009], [5.712, 4.836, 25.48], [0.582, 7.788, 21.362], [10.952, 7.694, 23.476], [9.209, 7.651, 25.437], [9.166, 8.447, 15.829], [7.46, 2.44, 23.462], [2.412, 1.632, 17.446], [9.211, 1.03, 23.947], [7.505, 2.675, 21.327], [5.714, 6.279, 23.958], [7.463, 3.689, 25.05], [10.633, 0.155, 17.895], [7.031, 9.967, 15.13], [7.208, 6.692, 19.719], [9.123, 0.177, 19.539], [3.962, 8.945, 25.054], [7.464, 5.165, 23.667], [2.213, 10.092, 25.476], [2.292, 5.226, 20.0], [5.71, 10.092, 25.476], [2.209, 7.651, 25.429], [9.213, 4.838, 25.482], [5.784, 0.032, 20.27], [5.677, 5.19, 20.108], [7.462, 8.945, 25.056], [9.293, 3.83, 21.396], [2.212, 6.28, 23.959], [7.462, -0.088, 23.662], [3.959, 7.69, 23.473], [9.176, 6.883, 21.713], [0.851, 3.625, 16.112], [2.274, 9.019, 21.313], [7.408, 1.41, 16.132], [4.81, 0.932, 16.202], [3.152, 7.501, 15.952], [0.579, 6.266, 15.936], [2.148, 8.716, 18.079], [2.174, 10.015, 14.661], [1.532, 9.22, 12.446], [6.451, 7.398, 14.773], [8.636, 8.917, 13.617], [0.945, 8.561, 16.073], [4.001, 6.633, 19.877], [8.687, 6.277, 17.492], [4.652, 9.347, 14.863], [4.318, 3.436, 16.978], [5.097, 10.564, 13.07], [7.336, 1.358, 19.771], [7.65, 2.443, 14.115], [9.343, 4.826, 15.973], [9.652, 6.382, 11.309], [2.553, 5.158, 15.825], [5.289, 8.595, 17.065], [7.051, 0.788, 11.243], [7.455, 8.208, 17.273], [0.854, 3.895, 19.407], [9.784, 8.951, 11.415], [7.996, -0.137, 17.734], [9.202, 5.237, 19.556], [9.746, 1.706, 15.931], [4.142, 1.232, 19.857], [0.813, 1.852, 14.255], [2.147, -0.012, 19.57], [0.803, 4.958, 11.471], [0.376, 8.016, 13.793], [5.032, 5.954, 12.892]]}, "run_times": ["melt and quench of 2 cells with the learned potential PET-MAD, 64 runs (180 atoms): 2,198 to 5,347 s each on 4 vCPUs (AMD EPYC, Intel Xeon).", "r²SCAN relaxation, 127 runs (180 atoms): 214 to 1,680 s each on 16 vCPUs (AMD EPYC, Intel Xeon).", "HSE06 single point, 4 runs (180 atoms): 546 to 1,137 s each on 16 vCPUs (AMD EPYC, Intel Xeon)."]}